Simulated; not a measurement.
{"formula": "La2Ni3AlGe4", "space_group": "P-4m2", "property": "relaxed structure and formation energy", "method": {"name": "r²SCAN", "program": "dft", "known_error": "On alloys and other crystals with few anions or none in our tests, it missed measured formation enthalpies by 0.05 eV per atom and volumes by 1.5% on average. Its competing phases and elements may have used any of our builds. Put on one zero, their energies agreed within 0.13 meV per atom in nine of ten, but about one magnetic run in fifty ended in another state."}, "notes": ["A learned potential took the relaxation's first steps, and DFT finished it. No distortion of lower symmetry was looked for, except any that an order of spins or orbitals brings, so the crystal may be unstable against one.", "The hull is built from a list of measured and predicted phases of these elements, in the same method. Most of those were relaxed by a learned potential and then loosely by DFT, which in a few left the potential's cell as it was.", "In our tests the cohesive energies of 22 transition metals missed by 0.4 eV per atom on average, and a compound carries its elements' errors in proportion.", "The states at the Fermi level are averaged over about 0.1 eV.", "A label such as Ni1 counts that element's sites, in the structure's order.", "The formation energy is relative to double hcp La, ferromagnetic fcc Ni, fcc Al and diamond Ge.", "Our list of phases has no other structure of this formula, so none was compared."], "values": {"formation_energy_eV_per_atom": -0.712, "energy_above_hull_meV_per_atom": 71, "cohesive_energy_eV_per_atom": 4.8, "band_gap_eV": 0.0, "states_at_fermi_level_per_eV_per_atom": 0.42, "unenhanced_sommerfeld_coefficient_mJ_per_K2_per_mol_of_atoms": 1.0, "density_g_per_cm3": 7.25, "volume_Å3_per_atom": 17.68, "magnetic_order": "none", "dimensions_of_bonding": 3, "is_polar": false, "nearest_neighbours_Å": {"Ni–Ge": 2.41, "Al–Ge": 2.55, "La–Ge": 3.18}, "neighbours": {"La": "8 Ge (4 at 3.18 and 4 at 3.20 Å), 6 Ni (4 at 3.19 and 2 at 3.38 Å) and 2 Al at 3.38 Å", "Ni1": "4 Ge at 2.55 Å, 4 Al at 2.95 Å and 4 La at 3.38 Å", "Ni2": "5 Ge (4 at 2.41 and 1 at 2.42 Å) and 4 La at 3.19 Å", "Al": "4 Ge at 2.55 Å, 4 Ni at 2.95 Å and 4 La at 3.38 Å", "Ge1 and Ge2": "4 Ni at 2.41 Å, 4 Ge at 2.95 Å and 4 La at 3.20 Å", "Ge3": "3 Ni (1 at 2.42 and 2 at 2.55 Å), 2 Al at 2.55 Å and 4 La at 3.18 Å"}, "shortest_distances_of_other_pairs_Å": {"Ni–Ni": 3.8}, "lowest_mixture_of_other_formulas": [{"formula": "LaNiGe2", "space_group": "Cmcm", "share_of_atoms": 0.8, "formation_energy_eV_per_atom": -0.809, "structure_is_from": "the Materials Project"}, {"formula": "NiAl", "space_group": "Pm-3m", "share_of_atoms": 0.2, "formation_energy_eV_per_atom": -0.676, "structure_is_from": "the Materials Project"}], "energy_above_that_mixture_meV_per_atom": 71}, "structure": {"cell": {"a": 4.166, "c": 10.186}, "sites": [["La", "2g", 0, 0.5, 0.2612], ["Ni", "1a", 0, 0, 0], ["Ni", "2g", 0, 0.5, 0.6181], ["Al", "1b", 0.5, 0.5, 0], ["Ge", "1c", 0.5, 0.5, 0.5], ["Ge", "1d", 0, 0, 0.5], ["Ge", "2g", 0, 0.5, 0.856]], "relaxed_in": "r²SCAN", "before_relaxation": {"source": "a calculated one from the Alexandria database", "space_group": "P-4m2", "cell": {"a": 4.183, "c": 10.268}, "sites": [["La", "2g", 0, 0.5, 0.2599], ["Ni", "1a", 0, 0, 0], ["Ni", "2g", 0, 0.5, 0.6205], ["Al", "1b", 0.5, 0.5, 0], ["Ge", "1c", 0.5, 0.5, 0.5], ["Ge", "1d", 0, 0, 0.5], ["Ge", "2g", 0, 0.5, 0.8558]]}}, "notes_on_the_results": {"notes": ["No lower state came from starting with parallel or opposed spins."]}, "run_times": {"relaxation_and_ground_state": ["The learned potential PET-OMat, first guess at the structure, which DFT may not use (10 atoms): 9 s on 4 vCPUs (AMD EPYC).", "r²SCAN single point, 9 runs (10 atoms): from 10 s (216 k-points, light settings) to 36 s (196 k-points, spin-polarised, light settings) on 4 vCPUs (AMD EPYC), summing to 3.2 min.", "r²SCAN single point, 3 runs (20 atoms, spin-polarised, light settings): from 16 s (98 k-points) to 26 s (108 k-points) on 16 vCPUs (AMD EPYC), summing to 60 s.", "r²SCAN relaxation (10 atoms, 256 k-points, 5 steps): 16 s on 16 vCPUs (AMD EPYC).", "r²SCAN single point with band energies (10 atoms, 256 k-points, bands at 126 k-points): 16 s on 16 vCPUs (AMD EPYC).", "Together these used 38 vCPU-minutes."]}}